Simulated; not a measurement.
{"formula": "C7H12ClO6P", "space_group": "P-1", "property": "electric field gradients and quadrupole couplings", "method": {"name": "r²SCAN+rVV10", "program": "dft", "known_error": "In our tests on 74 crystals, 83 quadrupole couplings of various elements lay typically 10% from the measured ones, and within 25% four times in five, though small ones can be far off."}, "notes": ["The gradients are for atoms at rest. Vzz is the tensor's principal value of largest size. A coupling is the size of eQVzz/h, for the isotope's tabulated quadrupole moment Q (Stone, IAEA, INDC(NDS)-0833, 2021). A site's number counts its element's sites in the structure's order.", "Our tests had no ²H. Where water or a CH₃, NH₃ or NH₄ group turns, a measured coupling is an average, and can be far smaller.", "The remaining notes are on the crystal's structure and ground state.", "In a crystal of molecules, the gap in r²SCAN+rVV10 was typically 35 to 45% narrower than by G₀W₀ in our tests."], "caution": "Some of these results are doubtful; see the notes after them.", "structure": {"cell": {"a": 7.374, "b": 8.39, "c": 8.836, "alpha": 71.25, "beta": 80.5, "gamma": 70.86}, "sites": [["C", "2i", 0.073, 0.1861, 0.0514], ["C", "2i", 0.1516, 0.9836, 0.2978], ["C", "2i", 0.1487, 0.6862, 0.3542], ["C", "2i", 0.1891, 0.1201, 0.3295], ["C", "2i", 0.2574, 0.1073, 0.4782], ["C", "2i", 0.3501, 0.3708, 0.0743], ["C", "2i", 0.3623, 0.2657, 0.6086], ["H", "2i", 0.0355, 0.7342, 0.2721], ["H", "2i", 0.0766, 0.757, 0.9791], ["H", "2i", 0.1676, 0.1765, 0.9441], ["H", "2i", 0.1111, 0.5973, 0.4659], ["H", "2i", 0.2859, 0.6218, 0.3005], ["H", "2i", 0.2425, 0.5832, 0.7261], ["H", "2i", 0.2416, 0.3192, 0.6854], ["H", "2i", 0.316, 0.4843, 0.9689], ["H", "2i", 0.33, 0.7379, 0.6558], ["H", "2i", 0.4502, 0.3548, 0.5633], ["H", "2i", 0.4115, 0.4004, 0.163], ["H", "2i", 0.4452, 0.1347, 0.674], ["P", "2i", 0.1352, 0.309, 0.1647], ["O", "2i", 0.0178, 0.5295, 0.8122], ["O", "2i", 0.0939, 0.0081, 0.1554], ["O", "2i", 0.1711, 0.8294, 0.4003], ["O", "2i", 0.2835, 0.9809, 0.5979], ["O", "2i", 0.2898, 0.259, 0.4697], ["O", "2i", 0.3642, 0.611, 0.7049], ["Cl", "2i", 0.4689, 0.8016, 0.9886]], "relaxed_in": "r²SCAN+rVV10", "starting_structure": "a measured one from the Crystallography Open Database"}, "values": {"sites": {"C1": {"Vzz_1e21_V_per_m2": 5.19, "asymmetry": 0.1}, "C2": {"Vzz_1e21_V_per_m2": -3.07, "asymmetry": 0.24}, "C3": {"Vzz_1e21_V_per_m2": 5.79, "asymmetry": 0.02}, "C4": {"Vzz_1e21_V_per_m2": -1.46, "asymmetry": 0.33}, "C5": {"Vzz_1e21_V_per_m2": -3.05, "asymmetry": 0.91}, "C6": {"Vzz_1e21_V_per_m2": 4.77, "asymmetry": 0.29}, "C7": {"Vzz_1e21_V_per_m2": 5.18, "asymmetry": 0.11}, "H1": {"Vzz_1e21_V_per_m2": 2.82, "asymmetry": 0.08, "isotope": "2H", "quadrupole_coupling_size_MHz": 0.195, "highest_NQR_line_MHz": 0.15}, "H2": {"Vzz_1e21_V_per_m2": 2.72, "asymmetry": 0.08, "isotope": "2H", "quadrupole_coupling_size_MHz": 0.188, "highest_NQR_line_MHz": 0.145}, "H3": {"Vzz_1e21_V_per_m2": 2.74, "asymmetry": 0.08, "isotope": "2H", "quadrupole_coupling_size_MHz": 0.189, "highest_NQR_line_MHz": 0.146}, "H4": {"Vzz_1e21_V_per_m2": 2.78, "asymmetry": 0.09, "isotope": "2H", "quadrupole_coupling_size_MHz": 0.192, "highest_NQR_line_MHz": 0.149}, "H5": {"Vzz_1e21_V_per_m2": 2.67, "asymmetry": 0.11, "isotope": "2H", "quadrupole_coupling_size_MHz": 0.184, "highest_NQR_line_MHz": 0.143}, "H6": {"Vzz_1e21_V_per_m2": 3.69, "asymmetry": 0.12, "isotope": "2H", "quadrupole_coupling_size_MHz": 0.255, "highest_NQR_line_MHz": 0.199}, "H7": {"Vzz_1e21_V_per_m2": 2.7, "asymmetry": 0.09, "isotope": "2H", "quadrupole_coupling_size_MHz": 0.186, "highest_NQR_line_MHz": 0.144}, "H8": {"Vzz_1e21_V_per_m2": 2.64, "asymmetry": 0.07, "isotope": "2H", "quadrupole_coupling_size_MHz": 0.182, "highest_NQR_line_MHz": 0.14}, "H9": {"Vzz_1e21_V_per_m2": 3.76, "asymmetry": 0.12, "isotope": "2H", "quadrupole_coupling_size_MHz": 0.26, "highest_NQR_line_MHz": 0.203}, "H10": {"Vzz_1e21_V_per_m2": 2.76, "asymmetry": 0.09, "isotope": "2H", "quadrupole_coupling_size_MHz": 0.19, "highest_NQR_line_MHz": 0.147}, "H11": {"Vzz_1e21_V_per_m2": 2.51, "asymmetry": 0.06, "isotope": "2H", "quadrupole_coupling_size_MHz": 0.173, "highest_NQR_line_MHz": 0.132}, "H12": {"Vzz_1e21_V_per_m2": 2.74, "asymmetry": 0.09, "isotope": "2H", "quadrupole_coupling_size_MHz": 0.189, "highest_NQR_line_MHz": 0.146}, "P": {"Vzz_1e21_V_per_m2": 2.34, "asymmetry": 0.9}, "O1": {"Vzz_1e21_V_per_m2": 8.28, "asymmetry": 0.08, "isotope": "17O", "quadrupole_coupling_size_MHz": 5.13, "highest_NQR_line_MHz": 1.54}, "O2": {"Vzz_1e21_V_per_m2": 16.1, "asymmetry": 0.64, "isotope": "17O", "quadrupole_coupling_size_MHz": 9.96, "highest_NQR_line_MHz": 2.8}, "O3": {"Vzz_1e21_V_per_m2": 16.7, "asymmetry": 0.34, "isotope": "17O", "quadrupole_coupling_size_MHz": 10.3, "highest_NQR_line_MHz": 3.03}, "O4": {"Vzz_1e21_V_per_m2": -13.8, "asymmetry": 0.28, "isotope": "17O", "quadrupole_coupling_size_MHz": 8.54, "highest_NQR_line_MHz": 2.52}, "O5": {"Vzz_1e21_V_per_m2": 15.8, "asymmetry": 0.45, "isotope": "17O", "quadrupole_coupling_size_MHz": 9.76, "highest_NQR_line_MHz": 2.83}, "O6": {"Vzz_1e21_V_per_m2": -13.9, "asymmetry": 0.82, "isotope": "17O", "quadrupole_coupling_size_MHz": 8.63, "highest_NQR_line_MHz": 2.35}, "Cl": {"Vzz_1e21_V_per_m2": 36.5, "asymmetry": 0.06, "Vzz_axis": "towards a neighbouring C", "isotope": "35Cl", "quadrupole_coupling_size_MHz": 72.2, "highest_NQR_line_MHz": 36.1}}}, "ground_state": {"method": "r²SCAN+rVV10", "program": "dft", "energy_above_hull_meV_per_atom": 276, "magnetic_order": "none"}, "notes_on_the_results": {"notes": ["By Löwdin's projections, Cl's p orbital along the axis of Vzz holds 1.27 electrons, and the two across it 1.96 each on average. These counts move charge from anions to cations, so they compare only between sites with like neighbours, and to about 0.03 electron. In our tests such counts followed large changes of a gradient, but not always those of about 10%.", "Where the asymmetry is near 1, Vzz's sign and axis say little.", "The remaining notes are on the crystal's structure and ground state.", "Its volume ends 9% smaller than in the measured structure from which it began. The calculation leaves out thermal and zero-point expansion."]}, "run_times": {"this_property": ["r²SCAN+rVV10 single point with electric field gradients (54 atoms, 80 k-points): 22 s on 16 vCPUs (AMD EPYC).", "r²SCAN+rVV10 single point (54 atoms, 80 k-points): 35 s on 16 vCPUs (AMD EPYC).", "Together these used 15 vCPU-minutes."]}}